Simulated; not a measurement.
{"formula": "Ca2SnS4", "space_group": "Cmmm", "property": "orbital make-up of the electronic states", "method": {"name": "r²SCAN+rVV10, with Löwdin's projections of the states", "program": "our DFT code", "known_error": "In our tests on 61 crystals, our DFT code and VASP agreed within 0.05 eV on a centre and 1 point on a share nine times in ten, but another choice of orbitals often changes a share by 10 to 60% of itself, and typically moves a centre by 0.1 eV, or by 0.3 for an early metal's d and 0.7 for a metal's p."}, "notes": ["Our DFT code projects the states on free atoms' orbitals, made orthogonal by Löwdin's method, and our own script averages over energy, so counts and shares are approximate.", "A shell's centre is the mean energy of the middle 80% of its filled states, over all its element's atoms, and its marks are the means around their 10% and 90% points. Its count includes its share of the bonds, so a formally empty shell has one too.", "Energies are from the valence-band top, and states are counted down to −17 eV. A shell may have gaps between its marks, so its centre is a mean and needn't be a level. Weight in a distant band can pull a mark far out, and the centre too.", "The shares of the highest filled and the lowest empty state are means over any states that are degenerate with them. Those within 0.3 eV can differ, since a flatter band nearby can outweigh that state.", "The rest of the states lies in shells that aren't named, such as most elements' outer s, or in no orbital, as between the atoms. Most metals' empty p shells aren't projected on, so their neighbours' counts and shares take in part of that weight.", "The empty d shell of Ca is projected on for the shares, and not for the counts.", "The d shell of Ca is wide enough to take in part of the neighbours' states, so its weight in the filled states can be too high.", "These states are calculated without spin–orbit coupling, which would split Sn 5p.", "The remaining notes are on the crystal's structure and ground state.", "The gap in r²SCAN+rVV10 is typically 20 to 30% too narrow, by our tests."], "caution": "The crystal's structure or ground state is in some doubt; see the notes after the results.", "structure": {"cell": {"a": 8.091, "b": 11.235, "c": 3.836}, "sites": [["Ca", "4e", 0.25, 0.25, 0], ["Sn", "2c", 0.5, 0, 0.5], ["S", "4g", 0.2807, 0, 0], ["S", "4j", 0, 0.2699, 0.5]], "relaxed_in": "r²SCAN+rVV10", "starting_structure": "a calculated one from the Materials Project"}, "values": {"filled_shells": {"Sn 5s": {"electrons_per_atom": 1.2, "centre_eV": -7.27, "lower_mark_eV": -12.7, "upper_mark_eV": -5.5}, "Sn 5p": {"electrons_per_atom": 2.0, "centre_eV": null, "lower_mark_eV": null, "upper_mark_eV": -2.0}, "S 3p": {"electrons_per_atom": 5.0, "centre_eV": -1.53, "lower_mark_eV": -3.6, "upper_mark_eV": -0.4}}, "shares_within_0.3_eV_of_the_valence_band_top_percent": {"S 3p": 95, "Ca 3d": 3, "the rest": 1}, "shares_within_0.3_eV_of_the_conduction_band_bottom_percent": {"Sn 5s": 37, "S 3p": 35, "Ca 3d": 19, "Sn 5p": 1, "the rest": 8}, "shares_of_the_highest_filled_state_percent": {"S 3p": 98, "Sn 5p": 1, "the rest": 1}, "shares_of_the_lowest_empty_state_percent": {"Sn 5s": 38, "S 3p": 29, "Ca 3d": 19, "the rest": 15}}, "ground_state": {"method": "r²SCAN+rVV10", "program": "our DFT code", "energy_above_hull_meV_per_atom": 31, "magnetic_order": "none"}, "notes_on_the_results": {"notes": ["Part of Sn 5p lies far down, among the s bands, which pull its lower mark down to −11.8 eV, and can pull its centre too, which comes out at −5.30 eV, so neither is given as a value.", "The remaining notes are on the crystal's structure and ground state.", "Another structure of this formula, one from the Materials Project in space group Pbam, lies 13 meV per atom below the crystal.", "Another structure of this formula, one from the Materials Project in space group Pnma, lies 9 meV per atom below the crystal."]}, "run_times": {"this_property": ["Our DFT code, r²SCAN+rVV10 single point with density of states, 2 runs (7 atoms, 112 k-points, 1,215-point k-mesh for the density of states): 10 to 12 s each on 16 vCPUs (AMD EPYC).", "Of these, the runs added for the analysis of the shells (methods run: r²SCAN+rVV10) used 3.2 vCPU-minutes.", "Of these, the runs added for the analysis of the band edges (methods run: r²SCAN+rVV10) used 2.7 vCPU-minutes.", "A calculation may also rest on runs that weren't added for it."]}}